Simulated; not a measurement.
{"formula": "C7H7N3O6", "space_group": "P-1", "property": "relaxed structure and formation energy", "method": {"name": "r²SCAN+rVV10", "program": "dft", "known_error": "On molecular and organic crystals with hydrogen in our tests, none with a Hubbard U, it put 14 formation energies 0.1 eV per atom below their measured enthalpies, and made volumes 5% too small, on average. Its competing phases and elements may have used any of our builds. Put on one zero, their energies agreed within 0.13 meV per atom in nine of ten, but about one magnetic run in fifty ended in another state."}, "notes": ["The hull is built from a list of measured and predicted phases of these elements, in the same method. Most of those were relaxed by a learned potential and then loosely by DFT, which in a few left the potential's cell as it was.", "The formation energy leaves out zero-point energy, which matters with so much hydrogen, and in our tests those of compounds rich in N–H bonds lay 0.06 to 0.19 eV per atom below their measured enthalpies.", "An organic compound can lie far above the hull and still keep, since its bonds change only over high barriers.", "The groups are judged by their atoms' distances, and leave out bonds to metals.", "A label such as C1 counts that element's sites, in the structure's order.", "The formation energy is relative to graphite, H₂ molecules, O₂ molecules and N₂ molecules.", "Our list of phases has no other structure of this formula, so none was compared.", "The gap in r²SCAN+rVV10 is typically 20 to 30% too narrow, by our tests."], "values": {"formation_energy_eV_per_atom": -0.466, "energy_above_hull_meV_per_atom": 292, "cohesive_energy_eV_per_atom": 4.89, "band_gap_eV": 2.46, "gap_is_direct": false, "least_direct_gap_eV": 2.48, "density_g_per_cm3": 1.77, "volume_Å3_per_atom": 9.35, "magnetic_order": "none", "covalent_groups_of_non_metals_per_formula_unit": {"C5H6N3O2": 1, "C2HO4": 1}, "dimensions_of_bonding": 1, "is_polar": false, "nearest_neighbours_Å": {"H–N": 1.02, "C–H": 1.08, "H–O": 1.09, "O–N": 1.22, "C–O": 1.23, "C–N": 1.32, "C–C": 1.36}, "neighbours": {"C1": "1 H at 1.08 Å, 1 N at 1.34 Å and 1 C at 1.37 Å (N–C–C 120°)", "C2 and C5": "1 H at 1.08 Å and 2 C at 1.36 to 1.42 Å (C–C–C 119 to 120°)", "C3": "2 C at 1.37 and 1.41 Å and 1 N at 1.44 Å", "C4": "2 N at 1.32 and 1.37 Å and 1 C at 1.42 Å", "C6 and C7": "2 O at 1.23 to 1.28 Å (126 to 127° apart) and 1 C at 1.55 Å", "H1": "2 O at 1.09 and 1.35 Å (177° apart)", "H2, H3 and H5": "1 C at 1.08 Å", "H4": "1 N at 1.05 Å, facing 1 O at 1.74 Å (N–H···O 166°)", "H6 and H7": "1 N at 1.02 Å, facing 1 O at 1.87 to 1.89 Å (N–H···O 156 to 168°)", "O1": "1 H at 1.09 Å and 1 C at 1.28 Å", "O2": "1 C at 1.27 Å and 1 H at 1.35 Å", "O3 and O6": "1 N at 1.22 to 1.23 Å", "O4 and O5": "1 C at 1.23 to 1.24 Å", "N1": "1 H at 1.05 Å and 2 C at 1.34 and 1.37 Å (C–N–C 122°)", "N2": "2 H at 1.02 Å (118° apart) and 1 C at 1.32 Å", "N3": "2 O at 1.22 and 1.23 Å (124° apart) and 1 C at 1.44 Å"}, "lowest_mixture_of_other_formulas": [{"formula": "NH4HCO3", "space_group": "Pccn", "share_of_atoms": 0.435, "formation_energy_eV_per_atom": -0.965, "structure_is_from": "the Materials Project"}, {"formula": "C3H3O3N3", "space_group": "C2/c", "share_of_atoms": 0.348, "formation_energy_eV_per_atom": -0.711, "structure_is_from": "the Materials Project"}, {"formula": "C", "share_of_atoms": 0.152}, {"formula": "CO2", "space_group": "Pa-3", "share_of_atoms": 0.065, "formation_energy_eV_per_atom": -1.384, "structure_is_from": "the Materials Project"}], "energy_above_that_mixture_meV_per_atom": 292}, "measured": ["Measured at an unlisted temperature: a = 5.561 Å, b = 9.201 Å, c = 9.230 Å, α = 90.24°, β = 98.50° and γ = 100.04° (Rajkumar et al., Acta Crystallographica E, 2014; COD 2239223). The relaxed volume is 6.4% smaller. In the measured cell, the relaxed fractional coordinates put every atom but H within 0.27 Å of its measured place, and every H within 0.34 Å. A measured place of H is often rough, above all where it was found with X-rays, which hardly see H and put it too near the atom that it is bonded to.", "Measured: volume 9.99 Å³/atom (293 K, diffraction)."], "structure": {"cell": {"a": 5.544, "b": 8.793, "c": 9.275, "alpha": 87.57, "beta": 100.06, "gamma": 104.93}, "sites": [["C", "2i", 0.0492, 0.326, 0.3071], ["C", "2i", 0.0145, 0.747, 0.9861], ["C", "2i", 0.1195, 0.6181, 0.7936], ["C", "2i", 0.1615, 0.1977, 0.1187], ["C", "2i", 0.1555, 0.6569, 0.9427], ["C", "2i", 0.3553, 0.1151, 0.6584], ["C", "2i", 0.4012, 0.8555, 0.4098], ["H", "2i", 0.0005, 0.1365, 0.6192], ["H", "2i", 0.082, 0.3515, 0.4226], ["H", "2i", 0.0391, 0.7816, 0.0995], ["H", "2i", 0.3155, 0.199, 0.3425], ["H", "2i", 0.2943, 0.6158, 0.0204], ["H", "2i", 0.2941, 0.092, 0.9725], ["H", "2i", 0.4091, 0.0541, 0.1546], ["O", "2i", 0.1694, 0.148, 0.5706], ["O", "2i", 0.2077, 0.8703, 0.3207], ["O", "2i", 0.2339, 0.4957, 0.6124], ["O", "2i", 0.3498, 0.0632, 0.7836], ["O", "2i", 0.4135, 0.8244, 0.5422], ["O", "2i", 0.4115, 0.4723, 0.8371], ["N", "2i", 0.1833, 0.2356, 0.2626], ["N", "2i", 0.3038, 0.1119, 0.0811], ["N", "2i", 0.2632, 0.5222, 0.7436]], "relaxed_in": "r²SCAN+rVV10", "before_relaxation": {"source": "a measured one from the Crystallography Open Database", "space_group": "P-1", "cell": {"a": 5.561, "b": 9.201, "c": 9.23, "alpha": 90.24, "beta": 98.5, "gamma": 100.04}, "sites": [["C", "2i", 0.0121, 0.3195, 0.3145], ["C", "2i", 0.0136, 0.7468, 0.9778], ["C", "2i", 0.1446, 0.6235, 0.7864], ["C", "2i", 0.1514, 0.1942, 0.1275], ["C", "2i", 0.1606, 0.658, 0.9356], ["C", "2i", 0.3206, 0.1169, 0.6644], ["C", "2i", 0.4393, 0.8569, 0.4046], ["H", "2i", 0.0159, 0.1372, 0.6226], ["H", "2i", 0.0204, 0.3418, 0.4137], ["H", "2i", 0.0206, 0.7695, 0.0768], ["H", "2i", 0.2549, 0.1943, 0.3351], ["H", "2i", 0.2711, 0.6201, 0.0046], ["H", "2i", 0.292, 0.093, 0.995], ["H", "2i", 0.386, 0.061, 0.158], ["O", "2i", 0.1388, 0.1529, 0.5817], ["O", "2i", 0.2479, 0.8738, 0.316], ["O", "2i", 0.2803, 0.4999, 0.6064], ["O", "2i", 0.3197, 0.0634, 0.7851], ["O", "2i", 0.4463, 0.8265, 0.5338], ["O", "2i", 0.449, 0.4852, 0.827], ["N", "2i", 0.1559, 0.2301, 0.27], ["N", "2i", 0.2991, 0.1079, 0.0907], ["N", "2i", 0.2996, 0.5286, 0.7361]]}}, "notes_on_the_results": {"notes": ["DFT reaches this structure both by itself and after a learned potential has taken the relaxation's first steps. No distortion of lower symmetry was looked for, except any that an order of spins or orbitals brings, so the crystal may be unstable against one.", "Its volume ends 6% smaller than in the measured structure from which it began. The calculation leaves out thermal and zero-point expansion.", "The strongest bonds, judged by their lengths, form chains and separate C₅H₆O₂N₃ groups, and the shortest contact between those is H–O at 1.74 Å. Between atoms other than H it is C–O at 2.76 Å.", "No moments survive from a start with parallel spins.", "The band gap is indirect, from a point near k = (−0.5, 0.39, 0.22) to the zone-boundary point k = (−0.5, 0.5, 0.5). At their nearest, the two edges' k-points lie 0.21 Å⁻¹ apart. The least direct gap lies at a point near k = (−0.48, 0.48, 0.39). Here k is in the reciprocal axes of the conventional cell."]}, "run_times": {"relaxation_and_ground_state": ["The learned potential PET-MAD, first guess at the structure, which DFT may not use (46 atoms): 26 s on 4 vCPUs (AMD EPYC).", "r²SCAN+rVV10 single point, 2 runs (46 atoms, 24 k-points, spin-polarised): 11 to 13 s each on 16 vCPUs (AMD EPYC).", "r²SCAN+rVV10 relaxation, 5 runs (46 atoms): from 7 s (18 k-points, 3 steps) to 38 s (24 k-points, 15 steps) on 16 vCPUs (AMD EPYC), summing to 83 s.", "r²SCAN+rVV10 single point with band energies, 3 runs (46 atoms, 24 k-points): from 9 s (bands at 15 k-points) to 20 s (bands at 108 k-points) on 16 vCPUs (AMD EPYC), summing to 42 s.", "Together these used 41 vCPU-minutes."]}}